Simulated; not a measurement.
{"formula": "VOF3", "space_group": "Pca2_1", "property": "band gap", "method": {"name": "HSE06, without phonons or spin–orbit coupling, but for the values that name the coupling", "program": "dft"}, "notes": ["Coordinates of k are in the reciprocal axes of the conventional cell."], "caution": "The crystal's structure or ground state is in some doubt; see the notes after the results.", "structure": {"cell": {"a": 7.087, "b": 4.869, "c": 8.077}, "sites": [["V", "4a", -0.0194, 0.03, 0], ["O", "4a", 0.0486, 0.8516, 0.3219], ["F", "4a", 0.0843, 0.72, 0.641], ["F", "4a", 0.0703, 0.7009, 0.9792], ["F", "4a", 0.2602, 0.1406, 0.5355]], "relaxed_in": "r²SCAN+rVV10", "starting_structure": "a calculated one from the Materials Project"}, "values": {"band_gap_eV": 5.03, "gap_type": "direct", "valence_top_at": "zone-boundary point k = (0, 0.5, 0)", "conduction_bottom_at": "zone-boundary point k = (0, 0.5, 0)", "least_direct_gap_eV": 5.03, "band_gap_with_spin_orbit_eV": 5.03}, "ground_state": {"method": "r²SCAN+rVV10", "program": "dft", "energy_above_hull_meV_per_atom": 49, "band_gap_eV": 3.44, "magnetic_order": "none"}, "notes_on_the_results": {"notes": ["The conduction bands are as low at Γ, to within 0.01 eV.", "Spin–orbit coupling doesn't change the gap in r²SCAN on this structure, and so is taken not to change HSE06's.", "The remaining notes are on the crystal's structure and ground state.", "The crystal lies 49 meV per atom above another structure of this formula, one from our own calculations in space group P2_1/c.", "Another structure of this formula, one from the Materials Project in space group P2_1/c, lies 32 meV per atom below the crystal."], "on_the_method": {"known_error": "In our tests on 35 oxides of early transition metals to which it gave over 4 eV, HSE06's gap was always wider than the measured one, mostly an edge of absorption, by 1.0 eV on average."}}, "run_times": {"this_property": ["HSE06 single point with band energies (20 atoms, 24 k-points, bands at 4 k-points): 23 s on 16 vCPUs (Intel Xeon).", "r²SCAN single point, 2 runs (20 atoms): 21 s (54 k-points) and 37 s (144 k-points) on 4 vCPUs (Intel Xeon).", "r²SCAN single point with band energies (20 atoms, 54 k-points, bands at 72 k-points): 36 s on 16 vCPUs (Intel Xeon).", "r²SCAN single point with band energies, 2 runs (20 atoms, 54 k-points): 29 s (bands at 7 k-points) and 36 s (bands at 16 k-points) on 4 vCPUs (Intel Xeon).", "r²SCAN+SOC single point with band energies (20 atoms, 54 k-points, with a search for the band edges over many further k-points): 3.1 min on 16 vCPUs (Intel Xeon).", "Together these used 74 vCPU-minutes.", "Of these, the runs added for a study of the band edges with spin–orbit coupling (methods run: r²SCAN, r²SCAN+SOC) used 68 vCPU-minutes.", "A calculation may also rest on runs that weren't added for it."]}}